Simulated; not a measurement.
{"formula": "Ni3P2Se8", "space_group": "P-3m1", "property": "one free layer's structure and bands, and the energy to peel it off the crystal", "method": {"name": "r²SCAN+rVV10, with HSE06 for the gap that is marked so", "program": "dft", "known_error": "In our tests its exfoliation energies lay within the wide scatter of measurements for three crystals and 35% under the one measurement for a fourth, the gaps of 11 monolayers were on average a fifth narrower than tunnelling spectra give on a substrate (which itself narrows them), and the ionisation energies of three dichalcogenides were within 0.15 eV of the usual values on a substrate, so that with the narrow gaps their affinities came out 0.4 to 0.6 eV too large, while wide-gap BN's ionisation energy was 1.5 eV too small. Those tests were all without HSE06."}, "notes": ["Energies are for each Å² that the layer has in the crystal.", "The layer's values leave out spin–orbit coupling.", "The layer was relaxed with about 14 Å of vacuum between its images, keeping its symmetry, and wasn't tested for distortions or unstable vibrations. Its cell is converged to about 0.3% by its stress, with any steps made between relaxations in fixed cells.", "The space group and the ground state are the bulk crystal's, as are the sizes of the errors in the later notes, though their warnings about the method hold for the layer too."], "caution": "Some of these results are doubtful; see the notes after them.", "structure": {"free_layer": {"layer_group_in_its_standard_setting": "p-3m1", "cell": {"a": 6.948, "b": 6.948, "gamma": 120.0}, "columns": ["element", "x", "y", "height_Å"], "atoms": [["Ni", 0.0, 0.5, 0.0], ["Ni", 0.5, 0.0, 0.0], ["Ni", 0.5, 0.5, 0.0], ["P", 0.3333, 0.6667, -2.534], ["P", 0.6667, 0.3333, 2.534], ["Se", 0.3333, 0.6667, -4.577], ["Se", 0.1757, 0.3514, -1.268], ["Se", 0.1757, 0.8243, -1.268], ["Se", 0.6486, 0.8243, -1.268], ["Se", 0.3514, 0.1757, 1.268], ["Se", 0.8243, 0.1757, 1.268], ["Se", 0.8243, 0.6486, 1.268], ["Se", 0.6667, 0.3333, 4.577]], "relaxed_in": "r²SCAN+rVV10"}, "bulk_crystal": {"cell": {"a": 7.163, "c": 6.929}, "sites": [["Ni", "3e", 0.5, 0, 0], ["P", "2d", "1/3", "2/3", 0.3543], ["Se", "2d", "1/3", "2/3", 0.6555], ["Se", "6i", 0.179, 0.821, 0.1753]], "relaxed_in": "r²SCAN+rVV10", "starting_structure": "a calculated one from the Open Quantum Materials Database"}}, "values": {"exfoliation_energy_meV_per_Å2": 28.2, "exfoliation_energy_meV_per_atom": 97, "layer_band_gap_eV": 0.96, "layer_gap_is_direct": true, "layer_valence_top_at": "Γ", "layer_conduction_bottom_at": "Γ", "layer_band_gap_hse06_eV": 1.89, "layer_ionisation_energy_eV": 5.79, "layer_electron_affinity_eV": 4.83, "layer_magnetic_order": "none", "layer_thickness_between_outermost_nuclei_Å": 9.15, "layer_strain_when_freed_percent": -3.0, "layer_spacing_in_the_crystal_Å": 6.93, "shortest_contact_between_layers_Å": 3.16}, "ground_state": {"method": "r²SCAN+rVV10", "program": "dft", "energy_above_hull_meV_per_atom": 121, "magnetic_order": "none"}, "notes_on_the_results": {"notes": ["Where the edges lie is less sure than the gap, since other valleys may come close.", "In HSE06, by the DFT code, at the same positions and without spin–orbit coupling, the layer's gap is 1.89 eV, indirect by 0.24 eV. The crystal's gap in HSE06 is 1.40 eV.", "The shortest contact between the crystal's layers is Ni–Se, which may be partly a chemical bond, unlike those in the van der Waals crystals of our tests.", "The remaining notes are on the crystal's structure and ground state.", "At its size, the gap in r²SCAN+rVV10 is typically 20 to 40% too narrow, by our tests, and can be under half the real one."]}, "run_times": {"this_property": ["r²SCAN+rVV10 single point, 7 runs (13 atoms): from 15 s (25 k-points, cell with vacuum) to 49 s (150 k-points) on 4 vCPUs (AMD EPYC), summing to 3.5 min.", "r²SCAN+rVV10 single point (13 atoms, 150 k-points): 16 s on 16 vCPUs (AMD EPYC).", "r²SCAN+rVV10 relaxation in a fixed cell, 5 runs (13 atoms, 25 k-points, cell with vacuum): from 11 s (6 steps) to 14 s (7 steps) on 16 vCPUs (AMD EPYC), summing to 63 s.", "r²SCAN+rVV10 single point with band energies, 2 runs (13 atoms, 25 k-points, cell with vacuum): 13 s (bands at 20 k-points) and 15 s (bands at 33 k-points) on 16 vCPUs (AMD EPYC).", "HSE06 single point with band energies (13 atoms, 16 k-points, bands at 1 k-point, cell with vacuum): 20 s on 32 vCPUs (AMD EPYC).", "HSE06 single point with band energies (13 atoms, 4×4×4 k-mesh, bands at 6 k-points): 60 s on 16 vCPUs (AMD EPYC).", "Together these used 69 vCPU-minutes."]}}